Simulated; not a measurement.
{"formula": "SrTe3S6", "space_group": "Cmc2_1", "property": "Bader charges", "method": {"name": "r²SCAN+rVV10, with Bader's analysis of the density", "program": "our DFT code", "known_error": "In our tests on over 100 crystals, our DFT code's and VASP's mean charges of an element differed by 0.01 e in the median, and by about 0.3 e at most, in perchlorates, where our DFT code's match a calculation with all the electrons."}, "notes": ["Sites are numbered by element in the order of the structure's list, and are given only where an element's atoms differ by 0.05 e or more.", "A Bader charge is not an oxidation state: in a salt it's usually smaller, and in an alloy it also counts how the atoms share the space.", "Our own script averages the atoms' charges, and gives any maximum of the density on a bond between two like atoms of a non-metal or metalloid to those atoms.", "The values leave out spin–orbit coupling.", "The remaining notes are on the crystal's structure and ground state.", "Without spin–orbit coupling, a narrow gap in r²SCAN+rVV10 of a compound of Sb, Te, Hg or Tl can be too wide as well as too narrow."], "structure": {"cell": {"a": 10.188, "b": 14.487, "c": 7.084}, "sites": [["Sr", "4a", 0, 0.2288, 0], ["Te", "4a", 0, 0.0536, 0.398], ["Te", "8b", 0.1713, 0.4249, 0.6768], ["S", "4a", 0, 0.3159, 0.5465], ["S", "4a", 0, 0.4327, 0.9666], ["S", "8b", 0.1728, 0.0688, 0.8665], ["S", "8b", 0.2078, 0.1954, 0.3229]], "relaxed_in": "r²SCAN+rVV10", "starting_structure": "a calculated one from the Alexandria database"}, "values": {"mean_charges_e": {"Sr": 1.59, "Te": 1.03, "S": -0.78}, "charges_of_unlike_sites_e": {"Te1": 0.63, "Te2": 1.23, "S1": -0.66, "S2": -0.86, "S3": -0.76, "S4": -0.81}, "mean_basin_volumes_Å3": {"Sr": 19.9, "Te": 23.2, "S": 28.7}}, "ground_state": {"method": "r²SCAN+rVV10", "program": "our DFT code", "energy_above_hull_meV_per_atom": 79, "magnetic_order": "none"}, "run_times": {"this_property": ["Our DFT code, r²SCAN+rVV10 single point with Bader charges (20 atoms, 90 k-points): 27 s on 16 vCPUs (AMD EPYC)."]}}